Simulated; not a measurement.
{"formula": "Rb2YbMgAs2", "space_group": "P-4m2", "property": "relaxed structure and formation energy", "method": {"name": "r²SCAN+rVV10", "program": "dft", "known_error": "On compounds with a large volume per atom in our tests, it missed measured formation enthalpies by 0.06 eV per atom and volumes by 1.7% on average. Its competing phases and elements may have used any of our builds. Put on one zero, their energies agreed within 0.13 meV per atom in nine of ten, but about one magnetic run in fifty ended in another state."}, "notes": ["A learned potential took the relaxation's first steps, and DFT finished it. No distortion of lower symmetry was looked for, except any that an order of spins or orbitals brings, so the crystal may be unstable against one.", "The values with spin–orbit coupling rest on a further run, with no atom moved. All the others leave it out.", "The hull is built from a list of measured and predicted phases of these elements, in the same method. Most of those were relaxed by a learned potential and then loosely by DFT, which in a few left the potential's cell as it was.", "The formation energy is relative to bcc Rb, fcc Yb, hcp Mg and grey As.", "Our list of phases has no other structure of this formula, so none was compared.", "r²SCAN binds trivalent Yb too weakly, by about 0.6 eV for each Yb atom beyond its usual error, and divalent YbCl₂ by 0.4, in our tests against measurement.", "Its two gaps alone don't show whether spin–orbit coupling has inverted the bands.", "With spin–orbit coupling a gap in r²SCAN+rVV10 is usually too narrow, unless the bands are inverted, so it needn't be nearer the real one than the gap without."], "caution": "Some of these results are doubtful; see the notes after them.", "structure": {"cell": {"a": 4.793, "c": 8.044}, "sites": [["Rb", "2g", 0, 0.5, 0.3657], ["Yb", "1a", 0, 0, 0], ["Mg", "1b", 0.5, 0.5, 0], ["As", "2g", 0, 0.5, 0.814]], "relaxed_in": "r²SCAN+rVV10", "before_relaxation": {"source": "a calculated one from the Open Quantum Materials Database", "space_group": "P-4m2", "cell": {"a": 4.875, "c": 8.114}, "sites": [["Rb", "2g", 0, 0.5, 0.3622], ["Yb", "1a", 0, 0, 0], ["Mg", "1b", 0.5, 0.5, 0], ["As", "2g", 0, 0.5, 0.8117]]}}, "values": {"formation_energy_eV_per_atom": -0.932, "energy_above_hull_meV_per_atom": 5, "cohesive_energy_eV_per_atom": 2.91, "band_gap_eV": 0.2, "gap_is_direct": false, "least_direct_gap_eV": 0.24, "density_g_per_cm3": 4.66, "volume_Å3_per_atom": 30.8, "magnetic_order": "none", "formation_energy_with_spin_orbit_eV_per_atom": -0.925, "band_gap_with_spin_orbit_eV": 0.07, "least_direct_gap_with_spin_orbit_eV": 0.1, "dimensions_of_bonding": 3, "is_polar": false, "nearest_neighbours_Å": {"Mg–As": 2.83, "Yb–As": 2.83, "Rb–As": 3.61}, "neighbours": {"Rb": "5 As (1 at 3.61 and 4 at 3.68 Å) [RbAs₅ square pyramid]", "Yb": "4 As at 2.83 Å and 4 Mg at 3.39 Å [YbAs₄ tetrahedron, angles 106 to 116°]", "Mg": "4 As at 2.83 Å and 4 Yb at 3.39 Å [MgAs₄ tetrahedron, angles 106 to 116°]", "As": "2 Yb at 2.83 Å, 2 Mg at 2.83 Å and 5 Rb (1 at 3.61 and 4 at 3.68 Å)"}, "shortest_distances_of_other_pairs_Å": {"Rb–Yb": 3.79, "Rb–Mg": 3.79}, "lowest_mixture_of_other_formulas": [{"formula": "RbMgAs", "space_group": "P4/nmm", "share_of_atoms": 0.5, "formation_energy_eV_per_atom": -0.837, "structure_is_by_analogy": true}, {"formula": "Yb4As3", "space_group": "I-43d", "share_of_atoms": 0.292, "formation_energy_eV_per_atom": -1.538, "structure_is_from": "the Materials Project"}, {"formula": "Rb3As", "space_group": "P6_3/mmc", "share_of_atoms": 0.167, "formation_energy_eV_per_atom": -0.417, "structure_is_from": "the Materials Project"}, {"formula": "Rb", "share_of_atoms": 0.042}], "energy_above_that_mixture_meV_per_atom": 5}, "notes_on_the_results": {"notes": ["With a gap as narrow as this crystal's, r²SCAN+rVV10 can put the wrong valley lowest, as it does in Ge.", "Through its 4 As, Yb shares edges with 4 Mg, and corners with 4 Yb (Yb–As–Yb 116°). Through its 4 As, Mg shares edges with 4 Yb, and corners with 4 Mg (Mg–As–Mg 116°). That count leaves out Rb.", "No moments survive from a start with parallel spins.", "The band gap is indirect, from a point near k = (0.21, 0.21, 0) to Γ. The least direct gap lies at Γ. r²SCAN puts ytterbium's filled 4f states too high, so the real gap may be much wider than r²SCAN's. Here k is in the reciprocal axes of the conventional cell."]}, "run_times": {"relaxation_and_ground_state": ["The learned potential PET-MAD, first guess at the structure, which DFT may not use (6 atoms): 9 s on 4 vCPUs (Intel Xeon).", "r²SCAN+rVV10 single point, 5 runs (6 atoms): from 8 s (64 k-points, light settings) to 19 s (64 k-points) on 4 vCPUs (Intel Xeon), summing to 77 s.", "r²SCAN+rVV10 relaxation (6 atoms, 100 k-points, 4 steps): 20 s on 4 vCPUs (Intel Xeon).", "r²SCAN+rVV10 single point (6 atoms, 64 k-points, spin-polarised, light settings): 35 s on 4 vCPUs (Intel Xeon).", "r²SCAN+rVV10 single point with band energies, 2 runs (6 atoms, 128 k-points): 20 s (bands at 10 k-points) and 36 s (bands at 88 k-points) on 4 vCPUs (Intel Xeon).", "r²SCAN+rVV10+SOC single point with band energies (6 atoms, 64 k-points, bands at 12 k-points): 28 s on 4 vCPUs (Intel Xeon).", "r²SCAN+rVV10+SOC single point with band energies (6 atoms, 64 k-points, with a search for the band edges over many further k-points): 6 s on 16 vCPUs (AMD EPYC).", "Together these used 17 vCPU-minutes."]}}